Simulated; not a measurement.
{"formula": "PaCuGe", "space_group": "P-6m2", "property": "plasma frequency and Fermi velocity", "method": {"name": "r²SCAN", "program": "The DFT code and BoltzTraP2 26.3.1", "known_error": "In our tests on 28 metals, its plasma frequencies missed the measured ones by 13% in the median and were mostly too high, most of all in the magnets Fe and FeSn, at 1.7 and 2.6 times the measured."}, "notes": ["BoltzTraP2 interpolated the bands from 672 irreducible k-points. The sums over the Fermi surface are at 300 K, without spin–orbit coupling. The plasma frequency is Drude's, unscreened. All electrons are taken to have one mean free path λ, which isn't calculated. Correlations that make electrons heavier are left out.", "In reality an actinide's 5f bands are much changed by spin–orbit coupling and by correlation, which are left out, so these figures are only a rough guide wherever those bands reach the Fermi level.", "The remaining notes are on the crystal's structure and ground state.", "Few compounds of Pa have been made, so a missing competing phase is likelier than usual.", "DFT can miss strong correlation in the 5f bands of protactinium, so the real states at the Fermi level may be quite different."], "caution": "The crystal's structure or ground state is in some doubt; see the notes after the results.", "structure": {"cell": {"a": 4.082, "c": 3.936}, "sites": [["Pa", "1a", 0, 0, 0], ["Cu", "1d", "1/3", "2/3", 0.5], ["Ge", "1f", "2/3", "1/3", 0.5]], "relaxed_in": "r²SCAN", "starting_structure": "a calculated one, made by putting other elements into a structure from the Materials Project or the Crystallography Open Database and relaxing it with the learned potential PET-OMat"}, "values": {"plasma_frequency_eV": 0.83, "rms_fermi_velocity_1e5_m_per_s": 1.4, "resistivity_times_mean_free_path_1e-16_ohm_m2": 106, "lowest_plasma_frequency_eV": 0.78, "highest_plasma_frequency_eV": 0.85, "resistivity_times_mean_free_path_along_best_axis_1e-16_ohm_m2": 105, "resistivity_times_mean_free_path_along_worst_axis_1e-16_ohm_m2": 107}, "ground_state": {"method": "r²SCAN", "program": "dft", "energy_above_hull_meV_per_atom": 7, "magnetic_order": "none"}, "notes_on_the_results": {"notes": ["The plasma frequency is 0.85 eV in the ab plane and 0.78 along c, with a root mean square of 0.83. On their own k-mesh, these sums have 0.25 states per eV and atom at the Fermi level.", "The resistivity times λ is 105 × 10⁻¹⁶ Ω m² in the ab plane and 107 along c, with a harmonic mean of 106.", "The remaining notes are on the crystal's structure and ground state.", "The crystal lies 7 meV per atom above another structure of this formula, one from OQMD in space group P6_3/mmc."]}, "run_times": {"this_property": ["r²SCAN single point with band energies, 5 runs (3 atoms, 10×10×10 k-mesh): from 13 s (bands at 133 k-points) to 24 s (bands at 672 k-points) on 4 vCPUs (Intel Xeon), summing to 87 s.", "BoltzTraP2, band interpolation and Boltzmann transport, 3 runs (3 atoms, 4 bands): from 4 s (133 irreducible k-points) to 9 s (672 irreducible k-points) on 4 vCPUs (Intel Xeon), summing to 18 s.", "Together these used 7.0 vCPU-minutes."]}}